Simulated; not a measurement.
{"formula": "Hf2SbTe2", "space_group": "R-3m", "property": "orbital make-up of the electronic states", "method": {"name": "r²SCAN+rVV10, with Löwdin's projections of the states", "program": "our DFT code", "known_error": "In our tests on 61 crystals, our DFT code and VASP agreed within 0.05 eV on a centre and 1 point on a share nine times in ten, but another choice of orbitals often changes a share by 10 to 60% of itself, and typically moves a centre by 0.1 eV, or by 0.3 for an early metal's d and 0.7 for a metal's p."}, "notes": ["Our DFT code projects the states on free atoms' orbitals, made orthogonal by Löwdin's method, and our own script averages over energy, so counts and shares are approximate.", "A shell's centre is the mean energy of the middle 80% of its filled states, over all its element's atoms, and its marks are the means around their 10% and 90% points. Its count includes its share of the bonds, so a formally empty shell has one too.", "Energies are from the Fermi level, and states are counted down to −17 eV. A shell may have gaps between its marks, so its centre is a mean and needn't be a level. Weight in a distant band can pull a mark far out, and the centre too.", "Densities of states are of both spins, and are converged to about 5%, except beside narrow peaks and in dips. Those at the Fermi level are averaged over about 0.1 eV, so beside a steep edge they take in its tail.", "The rest of the states lies in shells that aren't named, such as most elements' outer s, or in no orbital, as between the atoms. Most metals' empty p shells aren't projected on, so their neighbours' counts and shares take in part of that weight.", "These states are calculated without spin–orbit coupling, which would split Hf 5d, Sb 5p and Te 5p."], "structure": {"cell": {"a": 4.01, "c": 30.293}, "sites": [["Hf", "6c", 0, 0, 0.3897], ["Sb", "3a", 0, 0, 0], ["Te", "6c", 0, 0, 0.2203]], "relaxed_in": "r²SCAN+rVV10", "starting_structure": "a calculated one from the Alexandria database"}, "values": {"filled_shells": {"Hf 5d": {"electrons_per_atom": 3.0, "centre_eV": null, "lower_mark_eV": null, "upper_mark_eV": -0.9}, "Sb 5s": {"electrons_per_atom": 1.5, "centre_eV": -10.66, "lower_mark_eV": -11.5, "upper_mark_eV": -8.2}, "Sb 5p": {"electrons_per_atom": 3.8, "centre_eV": -3.96, "lower_mark_eV": -5.8, "upper_mark_eV": -1.9}, "Te 5s": {"electrons_per_atom": 1.8, "centre_eV": -11.59, "lower_mark_eV": -12.3, "upper_mark_eV": -8.5}, "Te 5p": {"electrons_per_atom": 4.3, "centre_eV": -3.17, "lower_mark_eV": -4.9, "upper_mark_eV": -1.7}}, "states_at_the_fermi_level_per_eV_per_atom": 0.34, "mean_states_per_eV_per_atom_in_ranges_from_the_fermi_level": {"−1.5 to 0 eV": 0.23, "−0.3 to 0 eV": 0.29, "0 to 0.3 eV": 0.45, "0 to 1.5 eV": 0.71}, "shares_at_the_fermi_level_percent": {"Hf 5d": 73, "Te 5p": 17, "Sb 5p": 5, "Sb 5s": 1, "the rest": 4}, "states_at_the_fermi_level_per_eV_per_atom_of_its_element": {"Hf 5d": 0.61, "Sb 5s": 0.01, "Sb 5p": 0.08, "Te 5s": 0.004, "Te 5p": 0.14}}, "ground_state": {"method": "r²SCAN+rVV10", "program": "our DFT code", "energy_above_hull_meV_per_atom": 68, "magnetic_order": "none"}, "notes_on_the_results": {"notes": ["Part of Hf 5d lies far down, among the s bands, which pull its lower mark down to −8.5 eV, and can pull its centre too, which comes out at −3.35 eV, so neither is given as a value.", "Within 1.5 eV of the Fermi level the density of states, per eV and atom and averaged over about 0.1 eV, is highest (1.13) at +1.00 eV. Within 1.5 eV of the Fermi level it is lowest (0.15) at −1.05 eV."]}, "run_times": {"this_property": ["Our DFT code, r²SCAN+rVV10 single point with density of states (5 atoms, 10×10×10 k-mesh, 19×19×19 k-mesh for the density of states): 52 s on 16 vCPUs (Intel Xeon)."]}}